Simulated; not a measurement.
{"step": "CH3NC* → CH2NC* + H*", "face": "Mo(111)", "about": "Part of a network of reactions for the thermal atomic layer deposition of Mo on itself. The slab was cut from the crystal at rev-vdW-DF2's lattice (a = 3.149 Å), and is 9.7 Å thick, with its lowest 50% of atoms held. In rev-vdW-DF2 its surface energy is 8% above that of the lowest face that was tried, (110). In rev-vdW-DF2's tests of this slab with Cl, CO and an adatom, a finer k-mesh than the energies' moved an energy of adsorption by up to 0.03 eV (1.5%), a wider cell (where the site was the same) by 0.010 eV (0.6%), and more held layers by 0.06 eV (3.7%), where the percentages are of those energies' mean size.", "method": "Plane-wave PAW DFT in our DFT code. rev-vdW-DF2 made the structures and vibrations, from starts that learned potentials proposed, and r²SCAN+rVV10, optB88-vdW and RPBE are single points on those structures. optB88-vdW is close kin to rev-vdW-DF2, so their agreement shows little, and RPBE has no dispersion, so it binds large fragments too weakly. A star marks what is adsorbed. Each fragment is alone in its cell on a clean face, where a film that grows is crowded and rough. Energies are electronic, with no zero-point energy unless they say so. The slab is Mo84, with its lowest 42 atoms held, in a cell of 1.20 nm² by 25 Å, with a dipole correction. Its k-mesh is 2×2 shifted for structures and 3×3 shifted for energies, which are extrapolated from a Gaussian smearing of 0.2 eV. Each energy had a search for lower electronic states. rev-vdW-DF2's also tested for a magnet, and the other methods have spin only where it found one. Wavenumbers are with the slab held still, so by the reduced mass the stretch of a bond to one of its atoms is too low, by up to about half where that atom is much the lighter. Reactants and products are each at their lowest found, and apart, from runs that aren't among those timed here. Atoms count as bonded within 1.22 times the sum of their covalent radii plus 0.1 Å, and hollows of different stacking aren't told apart.", "search": "The learned potential PET-MAD began 18 scans and 40 guesses with the bonds half made, and refined the lowest, which it also tried at 24 other places. Another learned potential climbed from 32 copies of the lowest tops. DFT tried 3 of the lowest paths, and a lower one may exist. Moves between sites and conformers are taken to be faster than the step. One calculator jumped between all these structures, which is the likely cause of any warning on its trajectory's energy.", "known_errors": ["Against 15 barriers of small molecules on Ru, Rh, Ir and NiAl, derived from measurements (three are those of functionals that match molecular beams, one of them RPBE), the mean absolute error was 0.41 eV (46% of the mean size) in rev-vdW-DF2, 0.50 (55%) in r²SCAN+rVV10, 0.35 (39%) in optB88-vdW and 0.16 (18%) in RPBE. On average rev-vdW-DF2 put the 7 from the gas 0.56 eV (77%) too low, the 5 splittings on the surface 0.29 eV (31%) too low and the 3 recombinations 0.28 eV (22%) too high. In rev-vdW-DF2, 29 differences between them of over 0.2 eV (0.87 on average) were 58% off, and 86% had the right sign. So rev-vdW-DF2 missed our pass mark (0.2 eV and 25%, with differences under 50% off and 85% right in sign). RPBE met it. Trends between faces are barely tested. No measured case had a halogen, a precursor or a large ligand, or was on Mo or a silicide.", "A random 162 steps were searched again on PET-MAD alone, about three times as hard and from another seed. In rev-vdW-DF2 its top was over 0.1 eV lower (about 14% of a typical barrier) in 24, and that much higher in 11. Only 10 of the lower ones were converged saddles that lead to the products, and those were at most 0.5 eV lower.", "As a test of the program alone, VASP made r²SCAN+rVV10 single points on the same structures for 1099 steps of smaller fragments without spin. Its barriers differed from our DFT code's by a mean 0.004 eV (0.6% of their mean size), and by at most 0.03."], "outcome": "The top is a saddle that was converged on DFT's forces, with a negative curvature along its mode. DFT relaxations from its two sides gave the structures before and after it. Those could stop at 0.05 eV/Å, so either may be a shelf and no true minimum.", "top_above_the_reactants_eV": {"rev-vdW-DF2": 0.69, "r²SCAN+rVV10": 0.68, "optB88-vdW": 0.78, "RPBE": 0.85, "range": "0.17 eV, 23% of their mean size (0.10 eV without RPBE)"}, "reaction_energy_eV": {"rev-vdW-DF2": -0.07, "r²SCAN+rVV10": -0.15, "optB88-vdW": -0.03, "RPBE": 0.06, "range": "0.21 eV, of values near zero (0.12 eV without RPBE)", "signs": "differ, but only by RPBE's"}, "rates": {"about": "By transition-state theory, at kT/h over the highest in free energy of the top and the two sides, with no tunnelling, diffusion or count of equivalent paths. Where two fragments meet, a constant is per site, and is to be multiplied by both coverages. The adsorbate's atoms vibrate harmonically on a rigid slab, with imaginary modes and those under 50 cm⁻¹ raised to that, which understates the entropy of what is loosely bound.", "°C": [200, 300, 400], "forward": {"rev-vdW-DF2_zero_point_change_to_the_top_eV": -0.15, "rev-vdW-DF2_prefactor_over_the_top_at_300_°C_per_s": "1.9e+12", "log10_rate_constant_per_s": {"rev-vdW-DF2": [6.4, 7.5, 8.2], "r²SCAN+rVV10": [6.6, 7.6, 8.3], "optB88-vdW": [5.5, 6.7, 7.6], "RPBE": [4.8, 6.1, 7.1], "range": [1.8, 1.5, 1.2], "range_without_RPBE": [1.1, 0.9, 0.7]}}, "backward": {"rev-vdW-DF2_zero_point_change_to_the_top_eV": 0.01, "rev-vdW-DF2_prefactor_over_the_top_at_300_°C_per_s": "5.3e+12", "log10_rate_constant_per_s": {"rev-vdW-DF2": [4.5, 5.9, 7.0], "r²SCAN+rVV10": [3.8, 5.4, 6.5], "optB88-vdW": [4.0, 5.6, 6.6], "RPBE": [4.2, 5.7, 6.8], "range": [0.7, 0.5, 0.5], "range_without_RPBE": [0.7, 0.5, 0.5]}}}, "in_rev-vdW-DF2": {"apart": {"CH3NC*": "C to 4 Mo; N to 3 Mo", "CH2NC*": "C to 4 Mo; N to 3 Mo; C to 1 Mo", "H*": "H to 2 Mo"}, "along_the_path": {"before": {"eV_against_the_top_on_the_structures_mesh": -0.69, "parting_C3–H5_Å": 1.1, "bonded": "C to 4 Mo; N to 3 Mo"}, "top": {"eV_against_the_top_on_the_structures_mesh": 0.0, "parting_C3–H5_Å": 1.49, "bonded": "C to 4 Mo; N to 2 Mo; C to 1 Mo; H to 1 Mo"}, "after": {"eV_against_the_top_on_the_structures_mesh": -0.8, "parting_C3–H5_Å": 3.55, "bonded": "C to 4 Mo; N to 3 Mo; C to 1 Mo; H to 2 Mo"}}, "at_the_top": {"bonds_to_the_slab_Å": {"C1–Mo(s)": [2.16, 2.17, 2.21, 2.32], "N2–Mo(s)": [2.23, 2.55], "C3–Mo(s)": [2.41], "H5–Mo(s)": [1.9]}, "own_bonds_Å": {"C1–N2": 1.4, "N2–C3": 1.41, "C3–H4": 1.1, "C3–H6": 1.1}, "bader_charge_e": -1.5, "bader_charges_e": {"C1": -0.49, "N2": -1.17, "C3": 0.23, "H4": 0.05, "H5": -0.16, "H6": 0.04}, "work_function_eV": {"clean": 4.27, "with_it": 4.01}, "d_band_centre_of_the_bonded_atoms_when_clean_eV": -0.16, "largest_move_of_a_slab_atom_Å": 0.14, "wavenumbers_cm-1": "1011i 150 202 279 300 362 437 556 670 873 942 1038 1122 1182 1384 1511 2932 3007", "structure_Å": "C1 0.00 0.00 0.46; N2 -0.05 -1.29 1.01; C3 -1.08 -1.55 1.93; H4 -1.25 -0.75 2.66; H5 -2.31 -1.09 1.22; H6 -1.00 -2.54 2.40; Mo(s) -0.54 -0.68 -1.58; Mo(s) 1.28 1.33 -0.69; Mo(s) -1.31 1.66 0.03; Mo(s) 1.96 -1.17 0.05; Mo(s) 0.33 -3.16 -0.69; Mo(s) -2.19 -2.59 0.06"}}, "run_times": ["a search for a fragment's poses with the learned potential PET-MAD (90 atoms): 598 s on 16 vCPUs (Intel Xeon).", "a search for a step's saddles with the learned potential PET-MAD (90 atoms): 682 s on 16 vCPUs (Intel Xeon).", "rev-vdW-DF2 search for a saddle and its ends in our DFT code, with the learned potential PET-MAD choosing the steps, 2 runs (90 atoms): 708 to 966 s each on 16 vCPUs (AMD EPYC).", "rev-vdW-DF2 relaxation of a slab in our DFT code (84 atoms): 71 s on 16 vCPUs (Intel Xeon).", "rev-vdW-DF2 single point on a slab in our DFT code, with a search for lower electronic states, 3 runs (84 to 90 atoms): 55 to 929 s each on 16 vCPUs (AMD EPYC, Intel Xeon).", "r²SCAN+rVV10 single point on a slab in our DFT code, with a search for lower electronic states, 2 runs (84 to 90 atoms): 183 to 376 s each on 16 vCPUs (AMD EPYC, Intel Xeon).", "optB88-vdW single point on a slab in our DFT code, with a search for lower electronic states, 2 runs (84 to 90 atoms): 81 to 82 s each on 16 vCPUs (AMD EPYC, Intel Xeon).", "RPBE single point on a slab in our DFT code, with a search for lower electronic states, 2 runs (84 to 90 atoms): 87 to 168 s each on 16 vCPUs (AMD EPYC, Intel Xeon).", "searches for saddles and their ends with a learned potential, and not DFT (90 atoms): 17 s on one shared H100.", "rev-vdW-DF2 force constants of an adsorbate by finite differences in our DFT code (90 atoms): 1,564 s on 16 vCPUs (Intel Xeon)."]}